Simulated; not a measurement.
{"formula": "KNiF3", "space_group": "Pm-3m", "property": "relaxed structure and ground state", "method": {"name": "r²SCAN+D3", "program": "dft", "in_general": "The crystal is relaxed with density functional theory in a plane-wave PAW code, using r²SCAN+D3, with spin. That is r²SCAN, a meta-GGA functional, with the D3(BJ) correction for dispersion forces. DFT starts from a learned potential's guess (PET-MAD or PET-OMat) where that lies near the starting structure, and from the starting structure too where the guess goes far. A few collinear magnetic orders are tried wherever a moment survives, and the relaxation keeps the starting symmetry unless such an order lowers it. All this is at 0 K, for perfectly ordered crystals, without zero-point energy, spin–orbit coupling or a Hubbard U. D3 adds an attraction between pairs of atoms, whose strength goes by their elements and their numbers of neighbours. It is used with Becke–Johnson damping and without its three-body term. D4 has one, but its pair terms differ too, since they depend on charges and have other fitted numbers. In the binding between layers, chains or molecules, that difference outweighed the triples in about half of 38 crystals that we compared. For some elements the pairs' strength can change abruptly with the number of neighbours, which put steps of up to 75 meV per atom in the energies of their measured crystals as we scaled the cells. Such steps turned up with Cr, Mn, Fe, Co, Ni, Ge, Mo, Tc, Ru, Pd, In, Sn, W, Re, Tl and Pb, though seldom with some of them."}, "notes": ["The dispersion term of r²SCAN+D3 can change abruptly with an atom's number of neighbours. As we scaled measured crystals' cells, this put steps of up to 15 meV per atom in the energies of some with Ni. We didn't check this crystal or its elements' references for such a step. One could make its cell and energy wrong."], "values": {"volume_Å3_per_atom": 12.63, "density_g_per_cm3": 4.07, "formation_energy_eV_per_atom": -2.66, "band_gap_eV": 3.26, "least_direct_gap_eV": 3.28, "magnetic_order": "antiferromagnetic", "net_spin_moment_μB_per_formula_unit": 0.0, "largest_atomic_spin_moment_μB": 1.68}, "structure": {"cell": {"a": 3.982}, "sites": [["K", "1a", 0, 0, 0], ["Ni", "1b", 0.5, 0.5, 0.5], ["F", "3c", 0, 0.5, 0.5]], "relaxed_in": "r²SCAN+D3", "starting_structure": "a measured one from the Crystallography Open Database", "before_relaxation": {"space_group": "Pm-3m", "cell": {"a": 4}, "sites": [["K", "1a", 0, 0, 0], ["Ni", "1b", 0.5, 0.5, 0.5], ["F", "3c", 0, 0.5, 0.5]]}}, "measured": ["Measured at an unlisted temperature: a = 4.000 Å (Wyckoff, The Structure of Crystals, second edition, 1931; COD 5910032). Cells that old were often given in kX units, and so may be 0.2% too short. The relaxed volume is 1.3% smaller."], "notes_on_the_results": {"notes": ["Relaxed KNiF₃: space group Pm-3m, 5 atoms in the primitive cell, 12.63 Å³ per atom, 4.07 g/cm³", "Neighbours: K has 12 F at 2.82 Å [KF₁₂ cuboctahedron]. Ni has 6 F at 1.99 Å [NiF₆ octahedron]. F has 2 Ni at 1.99 Å (180° apart) and 4 K at 2.82 Å. The shortest K–Ni distance is 3.45 Å, K–K 3.98 Å and Ni–Ni 3.98 Å.", "Formation energy: −2.660 eV per atom, from bcc K (space group Im-3m), ferromagnetic fcc Ni (space group Fm-3m) and F₂ molecules.", "Magnetism: antiferromagnetic, with no net moment. Spins are opposed in all of the Ni–Ni pairs at 3.98 Å and in none at 5.63 Å. The spins form alternating (111) layers, 2.3 Å apart. The pairs that F bridges at over 140° are Ni–F–Ni at 3.98 Å (180°), all opposed. The moments within atomic spheres, whose radii are about 0.4 of each atom's shortest bond and so grow with it, are Ni ±1.68 μB.", "This is the lowest state found from five collinear starts. On the structure relaxed from parallel spins, rougher runs with fewer k-points give the states these energies in meV per Ni, by the share of Ni–Ni pairs that are opposed: this order (all at 3.99 Å), −117; 2/3 at 3.99 Å, −80; 1/3 at 3.99 Å, −41; parallel, 0. With each relaxed and with the full k-points, this state lies 118 meV per Ni below parallel spins. The list leaves out the state without moments, which lies at +1362.", "Band gap (r²SCAN+D3): 3.26 eV, indirect. The least direct gap is 3.28 eV. That is in the zone of the magnetic cell, which is twice as large as the crystal's primitive cell and folds its bands."]}, "run_times": {"this_calculation": ["r²SCAN+D3 single point, 10 runs: from 3 s (5 atoms, 5×5×5 k-mesh, light settings) to 5 s (10 atoms, 7×7×7 k-mesh, spin-polarised) on 4 vCPUs (AMD EPYC), summing to 43 s.", "r²SCAN+D3 relaxation, 2 runs (spin-polarised, 5 steps): 5 s (5 atoms, 128 k-points) and 7 s (10 atoms, 4×4×4 k-mesh) on 4 vCPUs (AMD EPYC).", "r²SCAN+D3 single point with band energies, 2 runs (10 atoms, 7×7×7 k-mesh, spin-polarised): 6 s (bands at 6 k-points) and 8 s (bands at 33 k-points) on 4 vCPUs (AMD EPYC).", "s-dftd3, D3 dispersion energies at several volumes (5 atoms): 1 s on 4 vCPUs (Intel Xeon).", "Together these used 4.7 vCPU-minutes."]}}